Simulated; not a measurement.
{"formula": "Mg3CoCl8", "space_group": "R-3m", "property": "effective masses", "method": {"name": "r²SCAN+U+rVV10 without spin–orbit coupling or phonons, as the bare bands' conductivity masses, averaged over each edge's carriers at 300 K", "program": "The DFT code and BoltzTraP2 26.3.1"}, "notes": ["A carrier's mass is the harmonic mean over directions.", "The distance to the next band is the least at one k-point, among the states within 0.1 eV of the edge.", "The masses are averaged over magnetic domains.", "The moments are held in their order, which a real crystal may have lost at 300 K. Another order, even of nearly the same energy, can halve or double a heavy mass.", "Values are capped at 50 mₑ. A heavier mass is only rough, and the interpolation's noise can make it far too light.", "These masses can depend strongly on the U, and with the same U two codes differed by a quarter in one of our tests. Real carriers in such a crystal may hop as small polarons, which are left out.", "The remaining notes are on the crystal's structure and ground state.", "In our tests on five chlorides and bromides, the gap in r²SCAN with a U was up to 1.5 eV too narrow.", "r²SCAN+U+rVV10 can choose the wrong magnetic order, or give one to a crystal that really has none."], "caution": "Some of these results are doubtful; see the notes after them.", "values": {"electron_mass_mₑ": "over 50", "electron_masses_by_direction_mₑ": {"in the ab plane": "over 50", "along c": "over 50"}, "electron_density_of_states_mass_mₑ": 18, "effective_density_of_conduction_states_at_300_K_per_cm3": 1.9e+21, "distance_to_the_next_conduction_band_of_its_spin_eV": 0.57, "hole_mass_mₑ": 2.2, "hole_masses_by_direction_mₑ": {"in the ab plane": 2.0, "along c": 2.6}, "hole_density_of_states_mass_mₑ": 3.2, "effective_density_of_valence_states_at_300_K_per_cm3": 1.4e+20, "distance_to_the_next_valence_band_of_its_spin_eV": 0.17}, "structure": {"cell": {"a": 7.209, "c": 17.446}, "sites": [["Mg", "9d", 0.5, 0, 0.5], ["Co", "3b", 0, 0, 0.5], ["Cl", "6c", 0, 0, 0.2452], ["Cl", "18h", 0.1647, 0.8353, 0.5777]], "relaxed_in": "r²SCAN+U+rVV10 (U = 2.3 eV on Co)", "starting_structure": "a calculated one from the Alexandria database"}, "ground_state": {"method": "r²SCAN+U+rVV10", "program": "dft", "energy_above_hull_meV_per_atom": 2, "magnetic_order": "antiferromagnetic"}, "notes_on_the_results": {"notes": ["Electrons: 100 mₑ in the ab plane and 270 along c, with a harmonic mean of 130. Their density-of-states mass, with all bands and valleys, is 18.1 mₑ. At the edge's own wavevector, the next band of its spin lies 0.70 eV higher. Among the states within 0.1 eV of the edge, that vertical distance falls to about 0.57 eV.", "The magnetic cell is twice as large as the crystal's primitive cell. That folds the bands, so the next band can be the same one, brought from another wavevector.", "The remaining notes are on the crystal's structure and ground state.", "The crystal's relaxation began in space group C2/m with 12 atoms in the primitive cell, and ended within 0.03 Å of the higher symmetry of space group R-3m.", "The spins lie 7.2 Å or more apart and hardly couple, so they would be paramagnetic at all but the lowest temperatures."], "on_the_method": {"known_error": "We have no test on magnets or on bands as narrow as its electrons', whose masses depend strongly on the functional and the U, and whose real carriers often hop as small polarons."}}, "run_times": {"this_property": ["r²SCAN+U+rVV10 single point with band energies, 5 runs (24 atoms, 72 k-points, spin-polarised): from 45 s (bands at 50 k-points) to 9.1 min (bands at 279 k-points) on 16 vCPUs (Intel Xeon), summing to 18 min.", "BoltzTraP2, band interpolation and Boltzmann transport (24 atoms, 12 bands, 574 irreducible k-points): 5 s on 4 vCPUs (Intel Xeon).", "Together these used 4.7 vCPU-hours."]}}